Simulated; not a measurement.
{"formula": "ScGa(BO3)2", "space_group": "R-3", "property": "Seebeck coefficient against doping and temperature", "of": {"carriers": "holes"}, "method": {"name": "Boltzmann equation at a constant relaxation time, on r²SCAN's bands with spin–orbit coupling", "program": "The DFT code and BoltzTraP2 26.3.1", "known_error": "In our only tests with gaps over 1 eV in r²SCAN, on three oxides and TiCoSb, whose gaps reach 2.2 eV, it fell short of all 14 measured coefficients, typically by a third."}, "notes": ["BoltzTraP2 interpolated the bands from 257 k-points that symmetry leaves distinct, and misses further points near the edges by about 1 meV.", "Each mass is that of one parabolic band with as many holes and the same conductivity or Seebeck coefficient.", "The values without an axis are for grains of all orientations side by side.", "While one sign of carrier conducts, the coefficient depends on how the relaxation time changes with energy, and not on its length. The second set of values has scattering in proportion to the density of states, which in doped crystals missed measurements by more, nearly always falling short, and sometimes had the wrong sign.", "Doping only moves the Fermi level in the static crystal's bands, which is crude at 10²¹ per cm³. Phonon drag and polarons are left out, and whether the crystal can be so doped or so heated isn't calculated.", "The remaining notes are on the crystal's structure and ground state.", "The gap in r²SCAN is typically 20 to 30% too narrow, by our tests."], "caution": "Some of these results are doubtful; see the notes after them.", "values": {"net_doping_per_cm3": [1e+18, 1e+19, 1e+20, 1e+21], "seebeck_coefficient_microvolt_per_K": {"300 K": [739, 541, 344, 163], "600 K": [832, 634, 436, 243], "900 K": [876, 677, 479, 282]}, "seebeck_coefficient_with_scattering_by_density_of_states_microvolt_per_K": {"300 K": [676, 478, 282, 103], "600 K": [770, 572, 375, 185], "900 K": [827, 629, 431, 238]}, "seebeck_coefficient_by_axis_microvolt_per_K": {"a": {"300 K": [738, 540, 343, 161], "600 K": [829, 631, 433, 240], "900 K": [872, 674, 476, 279]}, "c": {"300 K": [743, 545, 348, 170], "600 K": [843, 645, 447, 255], "900 K": [887, 689, 491, 294]}}, "conductivity_over_relaxation_time_1e18_per_ohm_m_s": {"300 K": [0.012, 0.12, 1.2, 11], "600 K": [0.0095, 0.095, 0.94, 9.0], "900 K": [0.0078, 0.078, 0.78, 7.5]}, "conductivity_over_relaxation_time_by_axis_1e18_per_ohm_m_s": {"a": {"300 K": [0.014, 0.14, 1.4, 13], "600 K": [0.011, 0.11, 1.1, 11], "900 K": [0.0091, 0.091, 0.9, 8.7]}, "c": {"300 K": [0.0071, 0.071, 0.7, 6.7], "600 K": [0.006, 0.06, 0.6, 5.8], "900 K": [0.0052, 0.052, 0.52, 5.1]}}, "fermi_level_below_the_valence_band_top_eV": {"300 K": [-0.16, -0.1, -0.04, 0.04], "600 K": [-0.38, -0.26, -0.14, -0.01], "900 K": [-0.62, -0.44, -0.26, -0.08]}, "conductivity_mass_in_electron_masses": {"300 K": [2.4, 2.4, 2.4, 2.5], "600 K": [3.0, 3.0, 3.0, 3.1], "900 K": [3.6, 3.6, 3.6, 3.7]}, "seebeck_mass_in_electron_masses": {"300 K": [6.7, 6.7, 6.7, 6.9], "600 K": [6.9, 6.9, 6.9, 6.9], "900 K": [6.4, 6.4, 6.4, 6.3]}, "highest_power_factor_over_relaxation_time_1e10_W_per_m_K2_s": {"300 K": 29, "600 K": 53, "900 K": 60}, "doping_at_that_power_factor_per_cm3": {"300 K": 1e+21, "600 K": 1e+21, "900 K": 1e+21}, "seebeck_coefficient_at_that_power_factor_microvolt_per_K": {"300 K": 163, "600 K": 243, "900 K": 282}, "gap_of_these_bands_eV": 5.04}, "structure": {"cell": {"a": 4.659, "c": 14.808}, "sites": [["Sc", "3a", 0, 0, 0], ["Ga", "3b", 0, 0, 0.5], ["B", "6c", 0, 0, 0.2442], ["O", "18f", 0.0129, 0.3018, 0.2461]], "relaxed_in": "r²SCAN", "starting_structure": "a calculated one, made by putting other elements into a structure from the Materials Project or the Crystallography Open Database and relaxing it with the learned potential PET-OMat"}, "ground_state": {"method": "r²SCAN", "program": "dft", "energy_above_hull_meV_per_atom": 0, "magnetic_order": "none"}, "notes_on_the_results": {"notes": ["The bands have a gap of 5.04 eV, against a gap of 5.04 eV without spin–orbit coupling.", "Within 0.3 eV of their top, the valence bands have maxima at the zone-boundary point k = (0.5, 0, 0.5) (3 valleys) and at Γ (one valley, shared by 2 bands, 0.07 eV lower). Here k is in the reciprocal axes of the conventional cell. Valleys with a barrier of under 15 meV between them count as one.", "The highest power factor is sought among the dopings of 10¹⁷ to 10²¹ per cm³ that give the coefficient the carriers' own sign, and leave the Fermi level within 0.5 eV of the gap. At 300, 600 and 900 K it is still rising at one of those limits."]}, "run_times": {"this_property": ["r²SCAN+SOC single point with band energies, 2 runs (10 atoms, 100 k-points): 10 s (bands at 78 k-points) and 15 s (bands at 219 k-points) on 16 vCPUs (AMD EPYC).", "BoltzTraP2, band interpolation and Boltzmann transport (10 atoms, 10 bands, 257 irreducible k-points): 7 s on 4 vCPUs (Intel Xeon).", "BoltzTraP2, band interpolation and search for valleys (10 atoms, 10 bands, 257 irreducible k-points): 3 s on 4 vCPUs (Intel Xeon).", "Together these used 7.3 vCPU-minutes."]}}